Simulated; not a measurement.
{"reaction": "GeCl3I → GeCl2I + Cl", "what": "Loss of Cl from trichloroiodogermane as a radical, in the gas", "about": "Each species is calculated as one uncharged molecule in vacuum, in its lowest form found, whatever its form in a real solid, liquid or vapour. Molecules are chosen to fill series, and some have never been made.", "series": ["Loss of Cl from MCl3I as a radical, in the gas", "Loss of X from GeIX3 as a radical, in the gas", "Loss of Cl from GeCl3Z as a radical, in the gas"], "method": {"program": "The DFT code, in Gaussian basis sets, with all electrons and scalar relativity (X2C).", "structures": "Shapes, conformers and spins were searched with the learned potential OrbMol-v2. The lowest few of each spin were then relaxed in PBE0-D3(BJ), which also gave the harmonic vibrations. That used x2c-TZVPPall on C and H, and the energies' basis on other atoms.", "energies": "Single points on those structures, each with a search for lower electronic states, in x2c-TZVPPall (quadruple zeta from K on) with added diffuse functions, and with no counterpoise correction. Open shells are unrestricted, and so is a singlet where that lowers it. Each species has the spin that is lowest in ωB97M-V, which is the main method. ωB97M(2) is a double hybrid.", "CCSD(T)": "On restricted Hartree–Fock orbitals, in x2c-TZVPPall, plus MP2's change on going to x2c-QZVPPall with added diffuse functions. Hf to Hg instead have cc-pwCVTZ-PP and cc-pwCVQZ-PP, with core potentials. The valence is correlated, with any shells just under it, and the rest is frozen. It isn't extrapolated to a complete basis.", "thermal_terms": "An ideal gas at 1 bar, of rigid rotors with PBE0-D3(BJ)'s unscaled harmonic vibrations. The entropy of modes under about 100 cm⁻¹ is damped by Grimme's formula. Only one conformer counts, so entropies and free energies of floppy molecules are rough. All the methods share these terms, and the spin–orbit shift.", "charges_and_bond_orders": "Intrinsic charges and spin populations come from the DFT code's own form of intrinsic atomic orbitals, and bond orders are Wiberg–Mayer indices in similar orbitals.", "spin_orbit_coupling": "Its shift is that of self-consistent two-component PBE0, in a triple-zeta basis with spin–orbit core potentials on heavy atoms. A light degenerate radical has its first-order lowering instead, and a free F, Cl or Br atom has its hydride's shift plus that lowering (an atom's from the DFT code's built-in PBE atom)."}, "check_against_measurements": "On 36 measured main-group bond enthalpies (nearly all to H, halogens or alkyls, and none of them to Ga or In), ωB97M-V is off by a mean of 10 kJ/mol (3.1%), and passes the marks that were set beforehand. Its changes between like molecules are 18% off, and 40 of the 40 clear ones have the right sign. The other methods' mean errors are PBE0-D3(BJ) 4.7% on 39, r²SCAN-D4 5.4% on 39, ωB97M(2) 3.3%, CCSD(T) 3.3% on 38. Cases that the two ωB97M functionals were probably fitted to don't count for those.", "check_of_the_search": "Of 139 random reactions that were searched again, with 2.5 times the effort and other random starts, 0 of 263 species and 2 of 32 saddles came out over 4 kJ/mol lower. The largest fall in a barrier was 41 kJ/mol (13%). The reaction enthalpies moved by a mean of 0.1 kJ/mol (0.04%). That leaves out 1 whose repeat hadn't ended.", "products_less_reactants": {"enthalpy_at_298_K_kJ_per_mol": {"ωB97M-V": 356.0, "PBE0-D3(BJ)": 350.6, "r²SCAN-D4": 346.7, "ωB97M(2)": 363.7, "CCSD(T)": 359.0}, "agreement": "The 5 values agree on its sign. They span 17 kJ/mol, or 5% of ωB97M-V's.", "its_parts_kJ_per_mol": {"ωB97M-V electronic energy": 363.3, "spin–orbit shift": -4.8, "PBE0-D3(BJ) zero-point energy": -4.9, "heating to 298 K": 2.4}, "PBE0-D3(BJ)_entropy_at_298_K_J_per_mol_K": 151, "ωB97M-V_Gibbs_energy_at_1_bar_kJ_per_mol": {"298 K": 311, "500 K": 280, "700 K": 250}, "D3(BJ)_dispersion's_part_of_PBE0's_value_kJ_per_mol": 7.8}, "the_broken_bond_in_PBE0-D3(BJ)": {"ligand": "Cl", "distances_Å": {"Ge–Cl": 2.122}, "bond_order": 0.89, "relaxed_force_constant_N_per_m": 264, "ligand's_intrinsic_charge_e": -0.26, "ligand's_Bader_charge_e": -0.5, "electronic_energy_to_part_the_unrelaxed_fragments_kJ_per_mol": 360, "their_relaxation_afterwards_kJ_per_mol": {"the rest": -3, "the ligand": 0}}, "ceilings_on_the_rate": {"method": "A rough ceiling, as no path was searched: the equilibrium constant, times the rate at which the two products would rejoin if every collision of hard spheres 5 Å across did so, and at most kT/h. A barrier to rejoining, a change of spin or the need to line up makes the real rate lower, perhaps by powers of ten. It's the forward rate alone, in the high-pressure limit, so a small molecule at a reactor's pressure can be far slower, and a surface far faster. The rates aren't checked against measurements, and an error of 10 kJ/mol changes one 8-fold at 300 °C. The methods share their entropies, whose error can be tenfold too, and isn't in the spread.", "200 °C": {"log10_of_the_rate_per_s": {"ωB97M-V": -21.6, "PBE0-D3(BJ)": -21.0, "r²SCAN-D4": -20.5, "ωB97M(2)": -22.4, "CCSD(T)": -21.9}, "spread_across_methods_in_powers_of_ten": 1.9, "in_ωB97M-V": {"set_by": "the products' parting", "ΔH_kJ_per_mol": 356, "log10_of_the_prefactor_of_exp(−ΔH/RT)_per_s": 17.7}}, "300 °C": {"log10_of_the_rate_per_s": {"ωB97M-V": -14.7, "PBE0-D3(BJ)": -14.2, "r²SCAN-D4": -13.9, "ωB97M(2)": -15.4, "CCSD(T)": -15.0}, "spread_across_methods_in_powers_of_ten": 1.5, "in_ωB97M-V": {"set_by": "the products' parting", "ΔH_kJ_per_mol": 356, "log10_of_the_prefactor_of_exp(−ΔH/RT)_per_s": 17.7}}, "400 °C": {"log10_of_the_rate_per_s": {"ωB97M-V": -9.9, "PBE0-D3(BJ)": -9.5, "r²SCAN-D4": -9.2, "ωB97M(2)": -10.5, "CCSD(T)": -10.2}, "spread_across_methods_in_powers_of_ten": 1.3, "in_ωB97M-V": {"set_by": "the products' parting", "ΔH_kJ_per_mol": 356, "log10_of_the_prefactor_of_exp(−ΔH/RT)_per_s": 17.7}}}, "species": [{"species": "GeCl3I", "name": "trichloroiodogermane", "formula": "Cl3GeI", "spin": "singlet", "starts_relaxed": {"by the learned potential": 16, "by DFT, until clearly higher": 3}, "in_PBE0-D3(BJ)": {"bonds_to_the_centre": [{"ligand": "Cl", "count": 3, "distances_Å": {"Ge–Cl": 2.122}, "bond_order": 0.89, "relaxed_force_constant_N_per_m": 264, "ligand's_intrinsic_charge_e": -0.26}, {"ligand": "I", "count": 1, "distances_Å": {"Ge–I": 2.476}, "bond_order": 0.97, "relaxed_force_constant_N_per_m": 186, "ligand's_intrinsic_charge_e": -0.07}], "angles_degrees": {"Cl–Ge–Cl": [108], "Cl–Ge–I": [111]}, "centre's_charge_e": {"intrinsic": 0.86, "Bader": 1.74}, "dipole_moment_D": 1.02, "highest_filled_level_eV": -8.45, "orbital_gap_eV": 5.54, "zero_point_energy_kJ_per_mol": 13.1, "entropy_at_298_K_J_per_mol_K": 379, "strongest_harmonic_infrared_bands_[cm⁻¹,km/mol]": [[148, 12], [258, 26], [411, 57], [444, 150]], "atoms_Å": "Ge 0.000 0.000 0.000; Cl -0.310 -1.522 -1.445; Cl -1.888 0.818 0.519; Cl 0.841 -0.888 1.734; I 1.494 1.761 -0.893"}}, {"species": "GeCl2I", "name": "dichloroiodogermanium", "formula": "Cl2GeI", "spin": "doublet", "⟨S²⟩_in_ωB97M-V": 0.757, "starts_relaxed": {"by the learned potential": 16, "by DFT, until clearly higher": 3}, "in_PBE0-D3(BJ)": {"bonds_to_the_centre": [{"ligand": "Cl", "count": 2, "distances_Å": {"Ge–Cl": 2.156}, "bond_order": 0.95, "relaxed_force_constant_N_per_m": 224, "ligand's_intrinsic_charge_e": -0.27}, {"ligand": "I", "count": 1, "distances_Å": {"Ge–I": 2.531}, "bond_order": 1.03, "relaxed_force_constant_N_per_m": 141, "ligand's_intrinsic_charge_e": -0.07}], "angles_degrees": {"Cl–Ge–Cl": [107], "Cl–Ge–I": [110]}, "centre's_charge_e": {"intrinsic": 0.61, "Bader": 1.26}, "centre's_intrinsic_spin_population": 0.53, "dipole_moment_D": 1.21, "highest_filled_level_eV": -7.31, "orbital_gap_eV": 2.64, "zero_point_energy_kJ_per_mol": 8.2, "entropy_at_298_K_J_per_mol_K": 364, "strongest_harmonic_infrared_bands_[cm⁻¹,km/mol]": [[107, 1], [144, 2], [230, 18], [394, 66], [409, 86]], "atoms_Å": "Ge 0.000 0.000 0.000; Cl 1.598 -1.104 -0.936; Cl 0.657 2.048 0.136; I -0.473 -0.919 2.310"}}, {"species": "Cl", "name": "chlorine atom", "formula": "Cl", "smiles": "[Cl]", "spin": "doublet", "⟨S²⟩_in_ωB97M-V": 0.752}], "run_times": ["search over shapes, conformers and spins, with the learned potential OrbMol-v2, 2 runs (4 to 5 atoms): 16 to 17 s each on 4 vCPUs (AMD EPYC).", "PBE0-D3(BJ) relaxations and vibrations, in the DFT code, 3 runs (1 to 5 atoms): 5 to 520 s each on 4 vCPUs (AMD EPYC, Intel Xeon).", "single points in four functionals, with PBE0's charges and bond orders, in the DFT code, 3 runs (1 to 5 atoms): 7 to 83 s each on 4 vCPUs (AMD EPYC, Intel Xeon).", "PBE0 single points without and with spin–orbit coupling, in the DFT code, 3 runs (2 to 5 atoms): 3 to 29 s each on 4 vCPUs (AMD EPYC).", "CCSD(T) in a triple-zeta basis, and MP2 in a quadruple-zeta one, in the DFT code (5 atoms): 37 s on 16 vCPUs (AMD EPYC).", "CCSD(T) in a triple-zeta basis, and MP2 in a quadruple-zeta one, in the DFT code (4 atoms): 107 s on 8 vCPUs (AMD EPYC).", "CCSD(T) in a triple-zeta basis, and MP2 in a quadruple-zeta one, in the DFT code (1 atoms): 4 s on 4 vCPUs (AMD EPYC).", "PBE0-D3(BJ) single points of the two unrelaxed fragments, in the DFT code (4 atoms): 7 s on 4 vCPUs (AMD EPYC)."]}